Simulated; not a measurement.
{"formula": "Mo2Ru5AlB2", "space_group": "P4/mbm", "property": "plasma frequency and Fermi velocity", "method": {"name": "r²SCAN", "program": "The DFT code and BoltzTraP2 26.3.1", "known_error": "In our tests on 28 metals, its plasma frequencies missed the measured ones by 13% in the median and were mostly too high, most of all in the magnets Fe and FeSn, at 1.7 and 2.6 times the measured."}, "notes": ["BoltzTraP2 interpolated the bands from 576 irreducible k-points. The sums over the Fermi surface are at 300 K, without spin–orbit coupling. The plasma frequency is Drude's, unscreened. All electrons are taken to have one mean free path λ, which isn't calculated. Correlations that make electrons heavier are left out."], "caution": "Some of these results are doubtful; see the notes after them.", "values": {"plasma_frequency_eV": 3.16, "rms_fermi_velocity_1e5_m_per_s": 4.59, "resistivity_times_mean_free_path_1e-16_ohm_m2": 23.6, "lowest_plasma_frequency_eV": 1.46, "highest_plasma_frequency_eV": 5.07, "resistivity_times_mean_free_path_along_best_axis_1e-16_ohm_m2": 9.55, "resistivity_times_mean_free_path_along_worst_axis_1e-16_ohm_m2": 90.2}, "structure": {"cell": {"a": 9.239, "c": 2.891}, "sites": [["Mo", "4g", 0.1786, 0.6786, 0], ["Ru", "2c", 0, 0.5, 0.5], ["Ru", "8j", 0.0675, 0.2156, 0.5], ["Al", "2a", 0, 0, 0], ["B", "4g", 0.375, 0.875, 0]], "relaxed_in": "r²SCAN", "starting_structure": "a calculated one from the Alexandria database"}, "ground_state": {"method": "r²SCAN", "program": "dft", "energy_above_hull_meV_per_atom": 0, "magnetic_order": "none"}, "notes_on_the_results": {"notes": ["The plasma frequency is 1.46 eV in the ab plane and 5.07 along c, with a root mean square of 3.16. On their own k-mesh, these sums have 0.22 states per eV and atom at the Fermi level.", "The resistivity times λ is 90.2 × 10⁻¹⁶ Ω m² in the ab plane and 9.55 along c, with a harmonic mean of 23.6.", "Its free electrons move almost only along one direction. Such a metal often opens a gap by a Peierls distortion, which needs a larger cell or less symmetry than the relaxation allows."]}, "run_times": {"this_property": ["r²SCAN single point with band energies, 7 runs (20 atoms, 162 k-points): from 12 s (bands at 230 k-points) to 89 s (bands at 576 k-points) on 16 vCPUs, summing to 5.4 min.", "BoltzTraP2, band interpolation and Boltzmann transport, 4 runs (20 atoms): from 3 s (13 bands, 45 irreducible k-points) to 5 s (14 bands, 576 irreducible k-points) on 4 vCPUs (AMD EPYC), summing to 14 s.", "Together these used 88 vCPU-minutes."]}}